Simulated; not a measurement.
{"formula": "Ac3Al2RhO9", "space_group": "P-3m1", "property": "vacancy", "of": {"defect": "Rh vacancy", "charge": 0}, "method": {"name": "r²SCAN supercell, relaxed in a fixed cell", "program": "dft", "known_error": "In 25 pure metals the vacancy's energy was 0.3 eV from the measured one on average and up to 1.1 eV off, and five vacancies other than O's in compounds with a gap were 0.2 to 1.1 eV too low; no alloy or metallic compound was checked, and of magnetic compounds only two oxides, whose O vacancies were 0.3 and 0.9 eV too high."}, "notes": ["It is in a supercell of 120 atoms that repeats every 11.0 Å.", "In the compound the chemical potential of Rh is at most its element's, and wherever it is lower, the vacancy costs less by as much.", "Only the neutral defect was calculated, though in a crystal with a gap a charged one may cost less.", "The values leave out spin–orbit coupling.", "The remaining notes are on the crystal's structure and ground state.", "In our tests on compounds of Rh, Ir, Pd, Pt or Au with oxygen or a halogen, the gap in r²SCAN was typically 30 to 50% narrower than HSE06's, which may itself be too wide."], "caution": "Some of these results are doubtful; see the notes after them.", "structure": {"cell": {"a": 5.517, "c": 6.782}, "sites": [["Al", "2d", "1/3", "2/3", 0.3425], ["Rh", "1a", 0, 0, 0], ["Ac", "1b", 0, 0, 0.5], ["Ac", "2d", "1/3", "2/3", 0.8371], ["O", "3f", 0.5, 0, 0.5], ["O", "6i", 0.1723, 0.8277, 0.1756]], "relaxed_in": "r²SCAN", "starting_structure": "a calculated one from the Alexandria database"}, "values": {"formation_energy_with_its_atom_put_in_its_element_eV": 2.28, "the_same_with_no_atom_moved_eV": 6.01, "element_as": "fcc Rh (space group Fm-3m)", "change_of_net_moment_muB": null}, "ground_state": {"method": "r²SCAN", "program": "dft", "energy_above_hull_meV_per_atom": 3, "magnetic_order": "none"}, "notes_on_the_results": {"notes": ["Relaxing moves the nearest atoms: 6 O by 0.11 Å outwards.", "It has no moment in this cell, where both spins share an odd number of electrons equally, though a lone vacancy would have at least one unpaired. A state with 3.0 μB lies 0.12 eV lower in this cell. It was set aside, since it lies higher once each has its estimated correction for band filling. That estimate is rough for such a vacancy, so its moment is unsure. The crystal's gap in r²SCAN is 2.17 eV, and the vacancy leaves 3.0 holes in the valence band or near it. Electrons or holes crowd the band of so small a cell, and an estimate of that, 0.92 eV, has been taken off the energy. Even so, the vacancy's energy can lie 0.5 eV from a lone one's.", "Many real oxides, nitrides and halides trap a hole on one or two anions beside a cation's vacancy, and a functional without exact exchange tends to spread it. So such a vacancy's empty levels may lie much deeper in the gap, and nothing here shows that it is a shallow acceptor.", "A learned potential (PET-OMat) gave DFT its first guess. It finds the crystal itself ready to distort, which may be its own error, so it didn't look for other minima, and one may be lower. Three further starting structures for DFT had a new bond between two of the vacancy's anions, or one anion moved into the empty site. Those gave no clearly lower form. Also relaxed: the same site from a starting structure with bonded anions, 3.15 eV higher (its largest move is O's 0.68 Å and its shortest new contact is O–O at 1.51 Å); the same site from a starting structure with bonded anions, 3.15 eV higher (its largest move is O's 0.70 Å and its shortest new contact is O–O at 1.50 Å)."]}, "run_times": {"this_property": ["The learned potential PET-OMat, relaxations of a supercell with a vacancy (119 atoms, 1 defect position): 55 s on 16 vCPUs (Intel Xeon).", "r²SCAN relaxation in a fixed cell, 8 runs (9 k-points): from 9.9 min (119 atoms, 7 steps) to 65 min (119 atoms, spin-polarised, 5 steps) on 16 vCPUs, summing to 3.5 h.", "r²SCAN single point, 10 runs (119 atoms): from 56 s (9 k-points) to 50 min (9 k-points, spin-polarised) on 16 vCPUs, summing to 2.6 h.", "r²SCAN single point, 2 runs (15 atoms): 16 s (72 k-points) and 21 s (144 k-points) on 4 vCPUs (Intel Xeon).", "Together these used 96 vCPU-hours.", "Its runs, timed or not, include those on the perfect crystal, but not any shared ones behind its element's energy."]}}